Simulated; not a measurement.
{"material": "amorphous SiO₂/largely crystalline HfO₂ with an oxide layer of 50% Ba and 50% V", "family": "dipole layers between amorphous silica and largely crystalline hafnia", "design": {"dopant": "Ba", "codopant": "V", "share": 50}, "added_cations_1e14_per_cm2": {"Ba": 3.63, "V": 3.63}, "method": "Learned potentials made this structure. NEP89 quenched the two films, and PET-MAD relaxed them, and then, with every mass set to 25 u, melted the middle of the stack at 5000 K, held it at 3200 K for 4.5 ps, cooled it to 1400 K in 9 ps and then to 100 K, and relaxed it. r²SCAN at 500 eV (PAW, Γ point, dipole correction) then relaxed it for up to 12 steps, towards 0.12 eV/Å. Atoms tagged 0 stayed where the potentials put them, and those tagged 2 moved as one body. The undoped stacks' and crystalline oxides' values were calculated beforehand in the DFT code, with the same PAW files. A threshold shift is the vacuum step of a blank, which is the same stack with a layer of HfO₂, less this stack's.", "check_against_measurements": "This method missed its check: for six elements, differences between mean shifts were 0.32 V off, where 0.25 was allowed and predicting no change gives 0.44. That supports a large change's direction, and not its size. The other quantities are unchecked. No measured shift was compared for Ba. No measured shift was compared for V.", "limits": "There is no silicon channel, gate metal or fixed charge, and the layer was put at the interface by hand. The potentials have no explicit long-range electrostatics. PET-MAD's energies favour large dipoles more than r²SCAN's do, so it probably exaggerates differences between layers. The slab's free faces can set its gap. The melt's height is fixed by an assumed volume for each oxide, which the added thickness mostly repeats.", "note": "This is one small glass. Its step scatters from glass to glass by 0.6 to 1.2 V, depending on the layer, so only the mean of many is a prediction. A state's shares are as the DFT code divides it among the atoms, and another division would give other shares.", "zero_of_the_shifts": "The blank only adds HfO₂ to HfO₂, which should shift nothing, yet its vacuum step lies 0.26 ± 0.05 V from that of the stack with no layer, for an unknown cause. So the zero of these shifts is unsure by about that much, and those from the blank were mostly more negative than the measured ones.", "threshold_shift_of_all_cells_V": {"mean": -0.621, "standard_error": 0.083, "cells": 127, "mean_from_the_stack_with_no_layer": -0.362}, "r2SCAN": {"vacuum_step_hafnia_less_silica_eV": -0.86, "slab_gap_eV": 2.918, "highest_filled_state_shares": {"Si": 0.04, "O": 0.92, "Hf": 0.0, "Ba": 0.05, "V": 0.0}, "lowest_empty_state_shares": {"Si": 0.0, "O": 0.28, "Hf": 0.06, "Ba": 0.0, "V": 0.66}, "threshold_shift_V": -0.745, "largest_force_left_eV_per_angstrom": 0.108, "dopants": {"Ba": {"effective_coordination_number": 6.85, "oxygen_bond_angstrom": 2.777, "share_of_its_oxygens_on_Si": 0.38, "share_of_its_oxygens_on_Hf": 0.54}, "V": {"effective_coordination_number": 3.78, "oxygen_bond_angstrom": 1.715, "share_of_its_oxygens_on_Si": 0.06, "share_of_its_oxygens_on_Hf": 0.65}}, "Si_O_Si_bridges": 45, "oxygens_on_one_Si": 6, "O_O_bonds": 0}, "structure_from_the_learned_potentials": {"cell_angstrom": [10.5, 10.5, 30.0], "elements": "Si Si O O Si O O Si O Si Si Si O O O O Si Si O O O O Si O O O O O Si O Si O O O O O Si O Si O Si O O O O O O O O O Si O Si Si Si Si O Si O O O O O Si Si O O O O O O Si O Hf O Hf O O O O O O O O O Hf O Hf Hf O O O O O O Hf Hf O Hf Hf O O O O O O Hf Hf O Hf Hf Hf O O Hf O Hf O O Hf O Hf O O Hf Hf O Hf O O O O O O Hf O O O O Hf O Hf O O O Ba O O O Ba V O V V O O Ba O O O O V O O Ba O", "tags": "0110000100011010001011010101101001010110101110000001011100011110110101012221211111212112122112121111211222211121222122222222121122211122112211111111111111111111111111", "positions_angstrom": [[4.136, 7.156, 6.369], [7.037, 1.541, 14.069], [7.795, 3.058, 11.252], [8.192, 3.64, 8.687], [0.783, 10.255, 6.021], [3.46, 0.611, 9.053], [5.888, 6.121, 8.588], [3.926, 8.721, 11.621], [10.328, 5.417, 7.966], [1.398, 2.364, 6.515], [1.23, 7.497, 5.94], [6.872, 9.256, 12.747], [10.221, 9.186, 11.423], [1.045, 3.868, 6.091], [3.095, 2.541, 10.59], [9.166, 0.664, 8.886], [3.33, 0.616, 7.446], [4.938, 7.411, 8.984], [5.247, 9.139, 12.456], [4.761, 0.127, 6.906], [6.246, 1.19, 15.39], [7.51, 6.365, 15.469], [5.347, 4.935, 7.566], [3.199, 10.198, 11.371], [4.253, 4.158, 8.475], [8.414, 2.428, 14.456], [7.31, 9.97, 7.122], [3.298, 5.195, 10.787], [9.2, 8.036, 11.14], [4.71, 5.647, 6.25], [8.846, 3.604, 10.172], [0.608, 2.029, 7.896], [0.932, 1.259, 5.386], [1.156, 0.729, 10.212], [3.703, 7.352, 7.928], [2.753, 7.651, 12.101], [5.804, 9.42, 7.19], [5.395, 3.709, 10.81], [10.078, 5.407, 12.204], [8.168, 1.87, 6.741], [0.028, 1.439, 9.286], [9.794, 10.191, 6.617], [9.83, 4.304, 16.008], [6.052, 2.467, 13.089], [1.414, 6.661, 9.879], [0.265, 6.257, 5.497], [1.03, 7.616, 7.57], [5.348, 8.243, 6.122], [2.071, 10.156, 7.039], [5.714, 8.797, 8.694], [7.937, 3.423, 7.114], [10.105, 2.609, 10.28], [8.584, 0.428, 7.364], [2.757, 0.937, 10.407], [3.966, 3.888, 10.109], [2.212, 6.325, 11.243], [6.418, 3.913, 6.937], [10.377, 4.962, 6.404], [2.784, 7.264, 5.512], [4.454, 7.692, 10.464], [9.394, 6.862, 12.339], [5.096, 6.51, 14.583], [9.801, 4.328, 13.383], [0.256, 6.779, 8.735], [6.469, 3.582, 11.994], [7.448, 0.299, 13.027], [2.973, 2.084, 6.816], [9.478, 7.439, 9.575], [0.846, 8.879, 5.17], [7.655, 8.565, 11.483], [8.918, 4.305, 6.159], [9.79, 3.339, 14.693], [3.525, 0.317, 24.766], [10.145, 7.315, 23.302], [6.011, 2.066, 23.002], [9.528, 5.648, 20.359], [6.009, 5.565, 23.01], [4.796, 0.416, 21.251], [4.271, 8.448, 18.875], [4.711, 7.115, 21.18], [7.781, 6.812, 20.27], [1.552, 2.43, 20.389], [0.76, 9.064, 23.01], [1.107, 5.332, 19.786], [0.757, 5.566, 23.016], [6.035, 7.984, 15.804], [10.009, 2.783, 18.308], [2.232, 2.066, 24.394], [8.333, 8.754, 20.726], [8.774, 3.814, 24.771], [8.734, 2.071, 22.807], [2.373, 0.446, 16.57], [2.516, 10.405, 20.298], [3.487, 2.072, 22.81], [9.954, 0.042, 21.077], [10.145, 3.815, 23.299], [3.404, 1.857, 20.671], [7.325, 9.088, 17.001], [0.686, 4.598, 17.784], [10.239, 1.925, 20.155], [6.01, 9.064, 23.007], [0.453, 2.226, 14.929], [9.721, 3.772, 21.071], [3.486, 9.063, 22.814], [3.523, 3.815, 24.769], [8.732, 5.564, 22.814], [2.231, 5.564, 24.399], [4.052, 9.12, 20.703], [3.917, 8.514, 15.982], [0.925, 9.214, 19.78], [2.231, 9.064, 24.398], [0.68, 1.51, 17.028], [8.774, 0.318, 24.761], [8.772, 7.315, 24.772], [7.48, 9.064, 24.395], [10.094, 7.527, 21.091], [10.148, 0.316, 23.294], [6.332, 3.814, 24.82], [3.482, 5.564, 22.812], [7.482, 2.066, 24.391], [3.522, 7.314, 24.767], [4.898, 0.316, 23.296], [6.335, 0.317, 24.82], [1.082, 3.814, 24.826], [2.765, 5.879, 20.825], [7.48, 5.564, 24.397], [7.939, 0.867, 18.677], [5.876, 7.004, 19.429], [1.085, 0.316, 24.82], [1.082, 7.317, 24.83], [6.332, 7.316, 24.823], [9.51, 0.208, 16.515], [5.583, 6.891, 17.434], [1.873, 3.088, 17.251], [4.894, 3.815, 23.295], [8.734, 9.061, 22.812], [4.617, 2.331, 19.141], [2.261, 7.833, 20.709], [0.76, 2.067, 23.007], [4.895, 7.313, 23.296], [3.837, 3.981, 20.857], [3.181, 7.309, 17.566], [0.509, 0.49, 18.755], [4.6, 4.146, 17.381], [1.604, 8.409, 18.091], [0.261, 0.254, 13.037], [6.088, 4.092, 15.24], [9.499, 4.95, 10.753], [6.208, 4.797, 19.387], [7.561, 3.449, 17.342], [2.633, 9.704, 15.388], [9.309, 8.956, 18.918], [8.494, 10.118, 17.755], [6.421, 5.484, 14.451], [3.751, 5.862, 19.067], [6.737, 5.007, 12.74], [9.925, 7.34, 16.05], [1.732, 6.03, 16.87], [9.401, 5.508, 18.406], [1.161, 9.018, 14.979], [7.071, 8.575, 14.182], [4.687, 4.096, 19.012], [6.445, 8.901, 20.183], [3.099, 0.089, 14.096], [3.958, 2.451, 15.484], [1.19, 5.569, 12.25]]}, "structure_after_r2SCAN": {"cell_angstrom": [10.5, 10.5, 30.0], "elements": "Si Si O O Si O O Si O Si Si Si O O O O Si Si O O O O Si O O O O O Si O Si O O O O O Si O Si O Si O O O O O O O O O Si O Si Si Si Si O Si O O O O O Si Si O O O O O O Si O Hf O Hf O O O O O O O O O Hf O Hf Hf O O O O O O Hf Hf O Hf Hf O O O O O O Hf Hf O Hf Hf Hf O O Hf O Hf O O Hf O Hf O O Hf Hf O Hf O O O O O O Hf O O O O Hf O Hf O O O Ba O O O Ba V O V V O O Ba O O O O V O O Ba O", "tags": "0110000100011010001011010101101001010110101110000001011100011110110101012221211111212112122112121111211222211121222122222222121122211122112211111111111111111111111111", "positions_angstrom": [[4.136, 7.156, 6.369], [6.636, 1.393, 13.988], [7.785, 2.861, 11.217], [8.192, 3.64, 8.687], [0.783, 10.255, 6.021], [3.46, 0.611, 9.053], [5.888, 6.121, 8.588], [3.848, 8.63, 11.631], [10.328, 5.417, 7.966], [1.398, 2.364, 6.515], [1.23, 7.497, 5.94], [6.739, 9.001, 12.875], [10.12, 9.151, 11.374], [1.045, 3.868, 6.091], [3.039, 2.502, 10.598], [9.166, 0.664, 8.886], [3.33, 0.616, 7.446], [4.938, 7.411, 8.984], [5.11, 8.984, 12.586], [4.761, 0.127, 6.906], [5.768, 1.206, 15.288], [6.668, 5.908, 15.416], [5.347, 4.935, 7.566], [3.219, 10.129, 11.33], [4.253, 4.158, 8.475], [7.888, 2.465, 14.273], [7.31, 9.97, 7.122], [3.324, 5.119, 10.823], [9.139, 7.961, 11.162], [4.71, 5.647, 6.25], [8.805, 3.534, 10.171], [0.608, 2.029, 7.896], [0.932, 1.259, 5.386], [1.142, 0.672, 10.189], [3.703, 7.352, 7.928], [2.658, 7.564, 12.043], [5.804, 9.42, 7.19], [5.422, 3.536, 10.592], [10.002, 5.317, 12.165], [8.168, 1.87, 6.741], [0.038, 1.428, 9.276], [9.794, 10.191, 6.617], [9.161, 4.281, 15.823], [5.802, 2.127, 12.766], [1.422, 6.562, 9.842], [0.265, 6.257, 5.497], [1.03, 7.616, 7.57], [5.348, 8.243, 6.122], [2.071, 10.156, 7.039], [5.714, 8.797, 8.694], [7.937, 3.423, 7.114], [10.122, 2.599, 10.282], [8.584, 0.428, 7.364], [2.744, 0.882, 10.414], [3.94, 3.82, 10.075], [2.172, 6.209, 11.224], [6.418, 3.913, 6.937], [10.377, 4.962, 6.404], [2.784, 7.264, 5.512], [4.465, 7.662, 10.473], [9.395, 6.8, 12.362], [4.551, 6.525, 14.079], [9.642, 4.189, 13.264], [0.256, 6.779, 8.735], [6.372, 3.326, 11.858], [7.26, 0.05, 13.21], [2.973, 2.084, 6.816], [9.466, 7.385, 9.593], [0.846, 8.879, 5.17], [7.575, 8.418, 11.583], [8.918, 4.305, 6.159], [9.287, 3.279, 14.575], [2.46, 0.055, 24.513], [9.08, 7.053, 23.049], [4.946, 1.804, 22.749], [8.575, 5.395, 20.137], [4.943, 5.303, 22.756], [3.765, 0.182, 20.994], [3.364, 8.172, 18.629], [3.719, 6.85, 20.939], [6.848, 6.574, 20.013], [0.494, 2.113, 20.152], [-0.306, 8.802, 22.757], [0.171, 5.074, 19.612], [-0.308, 5.304, 22.762], [5.311, 7.72, 15.625], [9.132, 2.559, 17.988], [1.167, 1.804, 24.141], [7.379, 8.542, 20.457], [7.708, 3.552, 24.518], [7.669, 1.809, 22.554], [1.584, 0.139, 16.415], [1.532, 10.122, 20.011], [2.422, 1.81, 22.557], [8.922, -0.238, 20.82], [9.079, 3.553, 23.046], [2.362, 1.616, 20.403], [6.338, 9.097, 16.804], [-0.148, 4.357, 17.636], [9.143, 1.653, 19.855], [4.944, 8.802, 22.754], [-0.151, 2.098, 14.895], [8.689, 3.496, 20.793], [2.42, 8.801, 22.56], [2.458, 3.553, 24.516], [7.666, 5.302, 22.561], [1.166, 5.302, 24.146], [3.076, 8.871, 20.446], [3.116, 8.225, 15.75], [-0.05, 8.924, 19.543], [1.165, 8.802, 24.144], [-0.098, 1.259, 16.891], [7.708, 0.056, 24.508], [7.707, 7.053, 24.519], [6.415, 8.802, 24.142], [9.124, 7.307, 20.836], [9.083, 0.054, 23.041], [5.267, 3.552, 24.567], [2.417, 5.302, 22.559], [6.416, 1.804, 24.138], [2.457, 7.052, 24.514], [3.832, 0.054, 23.043], [5.269, 0.055, 24.567], [0.017, 3.552, 24.573], [1.861, 5.611, 20.558], [6.414, 5.302, 24.144], [7.22, 0.722, 18.569], [4.963, 6.742, 19.24], [0.02, 0.054, 24.567], [0.017, 7.055, 24.577], [5.266, 7.054, 24.57], [8.687, 0.002, 16.282], [4.913, 6.678, 17.23], [1.097, 2.834, 17.247], [3.829, 3.553, 23.042], [7.669, 8.799, 22.559], [3.568, 2.088, 18.823], [1.305, 7.551, 20.399], [-0.305, 1.805, 22.754], [3.829, 7.051, 23.043], [2.892, 3.71, 20.624], [2.239, 7.111, 17.336], [-0.466, 0.204, 18.533], [3.924, 3.976, 17.121], [0.645, 8.174, 17.807], [-0.276, 0.461, 12.808], [5.01, 3.925, 14.711], [9.349, 4.925, 10.732], [5.292, 4.482, 19.266], [6.736, 3.531, 16.984], [1.881, 9.478, 15.158], [8.348, 8.696, 18.616], [7.634, 9.982, 17.528], [5.702, 5.277, 14.134], [2.872, 5.591, 18.782], [6.536, 4.751, 12.628], [9.129, 7.184, 15.749], [0.896, 5.768, 16.675], [8.505, 5.249, 18.206], [0.412, 8.873, 14.673], [6.888, 8.192, 14.257], [3.796, 3.837, 18.757], [5.475, 8.641, 19.976], [2.424, -0.046, 13.948], [3.263, 2.1, 15.539], [1.12, 5.405, 12.167]]}, "run_times": ["melt and quench of 2 cells with the learned potential PET-MAD, 64 runs (166 atoms): 2,913 to 5,235 s each on 4 vCPUs (AMD EPYC, Intel Xeon).", "r²SCAN relaxation, 128 runs (166 atoms): 122 to 1,188 s each on 16 vCPUs (AMD EPYC, Intel Xeon).", "HSE06 single point, 4 runs (166 atoms): 581 to 1,053 s each on 16 vCPUs (AMD EPYC)."]}